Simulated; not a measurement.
{"material": "amorphous Hf₅₄Nb₂₄Zr₂₂ oxide", "family": "optical oxide films and glasses", "design": {"base": "Hf", "second": "Zr", "second_percent": 22, "third": "Nb", "third_percent": 24, "fourth": null, "fourth_percent": 0}, "nominal_atomic_percent": {"Hf": 17.31, "Nb": 7.69, "O": 67.95, "Zr": 7.05}, "method": "One cell of this glass, which learned potentials quenched from the melt and DFT then relaxed. One cell's values scatter about the glass's. Springs kept the hot anions from pairing. So fast a quench leaves more disorder than a real glass has, and the composition may really crystallise or unmix. VASP then calculated the cells in r²SCAN+rVV10 at one k-point, without spin. A learned potential proposes how the ions follow a strain or a field, and directions in which it slides are pinned. That can leave one cell's modulus a fifth too high. The moduli are Voigt's averages, an upper bound. Neighbours are counted within 1.32 times the cation's usual distance to its three nearest anions, and their means are over the cations. The mean bond length averages each kind of bond's median. The formation energy is from the elements' crystals and molecules, with no correction. The electrons' responses are plain r²SCAN's. The spectrum is of independent electrons on a finer mesh, with the empty bands raised by HSE06's shift. Tauc's line is fitted where α is 30,000 to 200,000 per cm, and no gap is given where it ends well below the cells' lowest transitions. The index is at 633 nm, from ε∞ in a finite field, with that spectrum's dispersion.", "check_against_measurements": {"summary": "Against measurements on dense films and bulk glasses of oxides and oxynitrides, this method's mean error, and its root-mean-square error in a change, were: density 1% low and 5% (45 cases); Young's modulus 18% low and 21% (29 cases); index 1% high and 3% (34 cases); dielectric constant κ 3% low and 37% (76 cases); Tauc gap 13% low and 23% (31 cases, and 1 with no value). Over amorphous materials of all sorts, they were 1% high and 2% for 50 bond lengths, and 1% high and 13% for 53 coordination numbers. No formation energy or thermal conductivity was compared.", "properties": {"density": {"bar": "met", "least_change_taken_as_resolved": "12%"}, "Young's modulus": {"bar": "missed, with an error in a change of 21% (23% among films), against a bar of 11% and 64% for predicting no change", "least_change_taken_as_resolved": "26%"}, "refractive index": {"bar": "missed, with an error in a change of 4.1% among films, against a bar of 3.5% and 19% for predicting no change", "least_change_taken_as_resolved": "7%"}, "dielectric constant κ": {"bar": "missed, with an error in a change of 37% (45% among films), against a bar of 15% and 90% for predicting no change", "least_change_taken_as_resolved": "57%"}, "Tauc gap": {"bar": "missed, with an error in a change of 23%, against a bar of 9% and 39% for predicting no change", "least_change_taken_as_resolved": "26%"}, "mean bond length": {"bar": "missed, with an error in a change of 2.7% among films, against a bar of 2% and 22% for predicting no change", "least_change_taken_as_resolved": "4%"}, "mean coordination number": {"bar": "missed, with an error in a change of 13% (15% among films), against a bar of 10% and 69% for predicting no change", "least_change_taken_as_resolved": "17%"}}}, "atoms_in_the_cell": {"Hf": 17, "Nb": 8, "O": 68, "Zr": 7}, "density_g_per_cm3": 7.497, "youngs_modulus_gpa": 133.361, "mean_coordination": 6.344, "mean_bond_length_angstrom": 2.09, "formation_energy_ev_per_atom": -3.465, "static_dielectric_constant": 22.319, "refractive_index": 2.204, "tauc_gap_ev": 4.216, "bulk_modulus_gpa": 128.726, "shear_modulus_gpa": 50.237, "electronic_dielectric_constant": 4.668, "hse06_gap_between_levels_at_gamma_ev": 4.321, "failures": [], "structure_from_the_learned_potential": {"cubic_cell_side_angstrom": 10.718, "positions_angstrom": {"Hf": [[9.293, 3.259, 8.738], [5.871, 1.882, 4.354], [9.753, 6.948, 4.86], [9.863, 0.99, 0.852], [2.782, 4.524, 8.779], [0.483, 3.693, 6.133], [6.489, 8.205, 1.948], [1.82, 1.32, 8.833], [10.507, 6.351, 8.744], [9.185, 3.071, 3.311], [10.544, 4.784, 0.652], [4.036, 2.07, 0.703], [1.929, 10.08, 0.991], [0.007, 9.067, 7.565], [2.798, 1.992, 3.726], [4.998, 10.127, 9.315], [6.039, 2.394, 8.385]], "Nb": [[3.082, 7.709, 9.291], [7.418, 10.703, 6.864], [4.614, 4.229, 6.171], [1.412, 5.191, 3.277], [3.845, 8.242, 3.344], [6.027, 7.318, 5.974], [6.915, 0.51, 1.198], [7.309, 7.772, 9.335]], "O": [[8.166, 2.019, 1.731], [3.287, 1.256, 7.501], [1.624, 3.504, 4.383], [10.118, 1.146, 2.945], [8.016, 1.706, 7.796], [9.265, 10.188, 6.573], [1.949, 5.524, 1.508], [0.082, 6.56, 3.01], [0.834, 5.716, 5.27], [6.703, 6.879, 7.788], [9.932, 4.704, 7.4], [8.669, 4.623, 1.739], [0.759, 0.516, 10.372], [7.353, 3.439, 9.44], [5.814, 9.721, 0.51], [7.224, 3.291, 3.872], [3.318, 0.285, 10.299], [7.56, 10.024, 2.413], [4.954, 8.079, 9.461], [5.812, 7.217, 3.999], [0.943, 4.86, 9.634], [1.086, 0.019, 7.468], [4.28, 3.328, 4.505], [4.544, 7.249, 1.783], [3.355, 3.444, 2.133], [2.576, 4.145, 6.724], [7.031, 9.544, 8.759], [4.091, 0.793, 4.779], [9.191, 4.931, 4.368], [1.54, 0.623, 4.798], [10.329, 7.235, 6.792], [2.115, 6.403, 7.954], [6.424, 9.118, 6.224], [9.089, 5.101, 9.792], [0.511, 2.605, 7.909], [7.853, 6.938, 5.433], [1.466, 8.753, 6.095], [6.596, 6.42, 10.629], [8.079, 8.285, 0.531], [3.803, 8.504, 5.314], [7.293, 0.685, 5.149], [10.65, 9.763, 1.417], [3.573, 5.901, 10.032], [3.42, 9.274, 8.045], [0.232, 3.774, 2.373], [10.456, 6.792, 0.32], [5.644, 1.342, 10.166], [5.847, 2.713, 6.323], [5.116, 9.463, 2.987], [4.736, 3.985, 8.141], [6.017, 5.118, 2.186], [2.653, 8.413, 0.186], [9.989, 8.92, 4.158], [5.482, 1.535, 2.245], [6.134, 5.153, 5.527], [2.949, 6.289, 3.938], [2.619, 1.018, 1.967], [8.129, 7.185, 2.84], [9.109, 7.902, 8.812], [5.679, 0.493, 7.67], [2.765, 2.852, 9.924], [5.12, 3.817, 0.233], [8.32, 0.324, 10.614], [0.969, 8.189, 9.038], [9.965, 2.356, 5.204], [4.301, 6.289, 6.521], [2.296, 9.05, 2.758], [10.082, 2.797, 10.543]], "Zr": [[7.134, 4.616, 0.407], [2.909, 10.412, 6.264], [10.316, 0.149, 4.656], [2.411, 6.94, 5.961], [7.217, 5.455, 3.796], [9.703, 7.996, 1.711], [4.104, 5.248, 1.306]]}}, "structure_relaxed_by_dft": {"cubic_cell_side_angstrom": 10.683, "positions_angstrom": {"Hf": [[9.245, 3.263, 8.723], [5.853, 1.85, 4.324], [9.743, 6.922, 4.862], [9.839, 0.982, 0.839], [2.746, 4.505, 8.751], [0.446, 3.687, 6.121], [6.485, 8.122, 1.806], [1.813, 1.305, 8.8], [10.444, 6.349, 8.73], [9.145, 3.05, 3.309], [10.508, 4.781, 0.667], [4.003, 2.078, 0.695], [1.94, 10.04, 0.985], [0.001, 9.053, 7.573], [2.771, 1.989, 3.704], [4.965, 10.092, 9.256], [6.024, 2.38, 8.363]], "Nb": [[3.062, 7.675, 9.254], [7.389, 10.669, 6.807], [4.605, 4.192, 6.159], [1.408, 5.164, 3.277], [3.91, 8.227, 3.369], [6.034, 7.249, 6.002], [6.9, 0.521, 1.153], [7.3, 7.792, 9.32]], "O": [[8.117, 2.006, 1.732], [3.297, 1.252, 7.472], [1.603, 3.489, 4.389], [10.069, 1.137, 2.932], [7.985, 1.726, 7.749], [9.227, 10.138, 6.541], [1.908, 5.501, 1.486], [0.077, 6.532, 2.993], [0.828, 5.695, 5.256], [6.763, 6.797, 7.815], [9.864, 4.7, 7.383], [8.624, 4.593, 1.744], [0.743, 0.483, 10.307], [7.312, 3.431, 9.444], [5.821, 9.648, 0.452], [7.189, 3.275, 3.871], [3.301, 0.294, 10.256], [7.61, 9.986, 2.315], [4.954, 8.035, 9.35], [5.72, 7.085, 4.078], [0.904, 4.841, 9.591], [1.057, 0.05, 7.407], [4.267, 3.321, 4.482], [4.522, 7.221, 1.786], [3.318, 3.447, 2.145], [2.563, 4.164, 6.694], [7.023, 9.532, 8.708], [4.075, 0.774, 4.728], [9.179, 4.91, 4.364], [1.524, 0.63, 4.767], [10.292, 7.217, 6.785], [2.088, 6.386, 7.93], [6.415, 9.065, 6.215], [9.012, 5.123, 9.774], [0.514, 2.62, 7.89], [7.845, 6.906, 5.409], [1.439, 8.718, 6.075], [6.54, 6.533, 0.071], [8.129, 8.304, 0.479], [3.794, 8.484, 5.332], [7.308, 0.656, 5.067], [10.644, 9.743, 1.422], [3.55, 5.868, 9.998], [3.376, 9.266, 8.028], [0.229, 3.749, 2.38], [10.412, 6.787, 0.33], [5.609, 1.33, 10.127], [5.806, 2.648, 6.295], [5.227, 9.389, 2.983], [4.703, 3.945, 8.124], [5.982, 5.09, 2.195], [2.709, 8.388, 0.197], [9.956, 8.866, 4.095], [5.449, 1.509, 2.225], [6.175, 5.084, 5.594], [2.95, 6.256, 3.92], [2.578, 1.044, 1.935], [8.058, 7.154, 2.797], [9.11, 7.956, 8.777], [5.668, 0.479, 7.627], [2.722, 2.846, 9.902], [5.091, 3.819, 0.24], [8.298, 0.392, 10.504], [0.986, 8.166, 9.035], [9.919, 2.339, 5.189], [4.297, 6.248, 6.533], [2.377, 9.067, 2.766], [10.05, 2.803, 10.523]], "Zr": [[7.096, 4.652, 0.419], [2.884, 10.387, 6.217], [10.263, 0.138, 4.642], [2.408, 6.914, 5.946], [7.185, 5.427, 3.804], [9.682, 7.997, 1.746], [4.067, 5.25, 1.312]]}}, "run_times": ["melt and quench on the learned potential PET-MAD-S 1.6 (with VASP's single points, to correct its pressure), 6 runs (100 to 103 atoms): 4,907 to 10,257 s each on 4 vCPUs (AMD EPYC).", "r²SCAN+rVV10 relaxation in VASP, 6 runs (100 to 103 atoms): 386 to 966 s each on 16 vCPUs (AMD EPYC, Intel Xeon).", "r²SCAN response to a field in VASP, 4 runs (100 to 103 atoms): 1,249 to 2,523 s each on 16 vCPUs (AMD EPYC, Intel Xeon).", "r²SCAN+rVV10 force constants in VASP, 4 runs (100 to 103 atoms): 523 to 955 s each on 16 vCPUs (AMD EPYC, Intel Xeon).", "r²SCAN+rVV10 elastic constants in VASP, 6 runs (100 to 103 atoms): 761 to 2,018 s each on 16 vCPUs (AMD EPYC, Intel Xeon).", "HSE06 levels in VASP, 4 runs (100 to 103 atoms): 199 to 533 s each on 16 vCPUs (AMD EPYC, Intel Xeon).", "r²SCAN optical spectrum in VASP, 4 runs (100 to 103 atoms): 643 to 1,225 s each on 16 vCPUs (AMD EPYC)."]}